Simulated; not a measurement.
{"formula": "K2MnI2Cl2", "space_group": "C2/m", "property": "magnetic ground state among collinear orders", "method": {"name": "r²SCAN+U+rVV10 (U = 1.7 eV on Mn)", "program": "dft", "known_error": "On oxides and halides with a U in our tests, it told rightly whether a magnet has a net moment or is an antiferromagnet in 158 of 184, missed measured ordered moments by 0.3 μB on average, and gave an order to 10 of 11 that really have none. Its competing phases and elements may have used any of our builds. Put on one zero, their energies agreed within 0.13 meV per atom in nine of ten, but about one magnetic run in fifty ended in another state."}, "notes": ["The moments are spins alone, and a site's is that within a sphere whose radius is about 0.4 of its atom's shortest bond.", "The values with spin–orbit coupling rest on a further run, with no atom moved and the spins started along c. All the others leave it out.", "In our tests on five chlorides and bromides, the gap in r²SCAN with a U was up to 1.5 eV too narrow.", "With spin–orbit coupling a gap in r²SCAN+U+rVV10 is usually too narrow, so it needn't be nearer the real one than the gap without."], "caution": "Some of these results are doubtful; see the notes after them.", "values": {"magnetic_order": "antiferromagnetic", "kind_of_order_is_decided_in_this_method": true, "net_moment_μB_per_formula_unit": 0.0, "site_moments_μB": {"Mn": [4.37, -4.37]}, "with_spin_orbit": {"sizes_of_spin_moments_μB": {"Mn": 4.37}}, "without_it_on_the_same_k_points": {"sizes_of_spin_moments_μB": {"Mn": 4.37}}, "list_of_orders": [{"order": "the ground state's order (spins opposed in all of the Mn–Mn pairs at 4.41 Å, half at 7.68 Å and half at 8.05 Å)", "energy_meV_per_magnetic_atom": -2.5}, {"order": "spins opposed in none of the Mn–Mn pairs at 4.41 Å, all at 7.68 Å and none at 8.05 Å", "energy_meV_per_magnetic_atom": -0.5}, {"order": "spins opposed in none of the Mn–Mn pairs at 4.41 Å, none at 7.68 Å and all at 8.05 Å", "energy_meV_per_magnetic_atom": -0.4}, {"order": "spins opposed in none of the Mn–Mn pairs at 4.41 Å, all at 7.68 Å and all at 8.05 Å", "energy_meV_per_magnetic_atom": -0.3}, {"order": "parallel spins", "energy_meV_per_magnetic_atom": 0}]}, "structure": {"cell": {"a": 14.713, "b": 4.412, "c": 8.191, "beta": 120.56}, "sites": [["K", "4i", 0.1647, 0, 0.6955], ["Mn", "2a", 0, 0, 0], ["I", "4i", 0.4552, 0, 0.7086], ["Cl", "4i", 0.1809, 0, 0.0884]], "relaxed_in": "r²SCAN+U+rVV10 (U = 1.7 eV on Mn)", "starting_structure": "a calculated one from the Alexandria database"}, "ground_state": {"method": "r²SCAN+U+rVV10", "program": "dft", "energy_above_hull_meV_per_atom": 42}, "notes_on_the_results": {"notes": ["By their coarse meshes of k-points, the list's energies can be several meV off.", "Spins are opposed in all of the Mn–Mn pairs at 4.41 Å. The spins form alternating (1 1 −1) layers, 3.9 Å apart.", "This is the lowest state found from five collinear starts. The list's distances and energies, per Mn, are from rougher runs with fewer k-points, on the structure relaxed from parallel spins. With the full k-points, and relaxed only where that promised a gain, this state lies 2.5 meV per Mn below parallel spins. Relaxing this order promised next to no gain, so its structure is the one to which the parallel start relaxed."]}}